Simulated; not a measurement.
{"formula": "La6Co2Rh", "space_group": "P-31m", "property": "relaxed structure and formation energy", "method": {"name": "r²SCAN+rVV10", "program": "dft", "known_error": "On layered crystals in our tests, it missed measured formation enthalpies by 0.08 eV per atom and volumes by 1.9% on average. Its competing phases and elements may have used any of our builds. Put on one zero, their energies agreed within 0.13 meV per atom in nine of ten, but about one magnetic run in fifty ended in another state."}, "notes": ["A learned potential took the relaxation's first steps, and DFT finished it. No distortion of lower symmetry was looked for, except any that an order of spins or orbitals brings, so the crystal may be unstable against one.", "The hull is built from a list of measured and predicted phases of these elements, in the same method. Most of those were relaxed by a learned potential and then loosely by DFT, which in a few left the potential's cell as it was.", "In our tests the cohesive energies of 22 transition metals missed by 0.4 eV per atom on average, and a compound carries its elements' errors in proportion.", "The states at the Fermi level are averaged over about 0.1 eV.", "Our list of phases has no other structure of this formula, so none was compared.", "r²SCAN puts the magnetic metals Cr, Fe and Co too low in energy beside many of their compounds, so one that has been made can seem unstable, most of all where that element is among its competing phases. In our tests, the formation energies of CoSb, Co₂P, Zr₂Co, HfCo₂, FeGe, FeSi and Cr₃Si lay about 0.1 to 0.2 eV per atom above measured ones, but those of Pt's alloys with Cr or Fe (CrPt₃, FePt, FePt₃ and Fe₃Pt) lay about as far below."], "structure": {"cell": {"a": 7.055, "c": 6.531}, "sites": [["La", "6k", 0.3434, 0, 0.2271], ["Co", "2c", "1/3", "2/3", 0], ["Rh", "1a", 0, 0, 0]], "relaxed_in": "r²SCAN+rVV10", "before_relaxation": {"source": "a calculated one from the Alexandria database", "space_group": "P-31m", "cell": {"a": 7.127, "c": 6.588}, "sites": [["La", "6k", 0.3431, 0, 0.2259], ["Co", "2c", "1/3", "2/3", 0], ["Rh", "1a", 0, 0, 0]]}}, "values": {"formation_energy_eV_per_atom": -0.115, "energy_above_hull_meV_per_atom": 117, "cohesive_energy_eV_per_atom": 4.69, "band_gap_eV": 0.0, "states_at_fermi_level_per_eV_per_atom": 1.02, "unenhanced_sommerfeld_coefficient_mJ_per_K2_per_mol_of_atoms": 2.41, "density_g_per_cm3": 6.22, "volume_Å3_per_atom": 31.28, "magnetic_order": "none", "dimensions_of_bonding": 2, "is_polar": false, "nearest_neighbours_Å": {"La–Co": 2.75, "La–Rh": 2.84}, "neighbours": {"La": "2 Co at 2.75 Å, 1 Rh at 2.84 Å and 7 La (1 at 3.70, 2 at 3.83 and 4 at 4.01 Å)", "Co": "6 La at 2.75 Å [octahedron, angles 84 to 94°]", "Rh": "6 La at 2.84 Å [octahedron, angles 85 to 95°]"}, "lowest_mixture_of_other_formulas": [{"formula": "La7Rh3", "space_group": "P6_3mc", "share_of_atoms": 0.37, "formation_energy_eV_per_atom": -0.552, "structure_is_from": "the Materials Project"}, {"formula": "LaCo", "space_group": "P6_3/mmc", "share_of_atoms": 0.321, "formation_energy_eV_per_atom": -0.054, "structure_is_from": "our own calculations"}, {"formula": "La4Co", "space_group": "I4_1/amd", "share_of_atoms": 0.309, "formation_energy_eV_per_atom": -0.035, "structure_is_from": "Alexandria"}], "energy_above_that_mixture_meV_per_atom": 117}, "notes_on_the_results": {"notes": ["The strongest bonds, judged by their lengths, form layers, and the shortest contact between those is La–La at 4.19 Å.", "The formation energy is relative to double hcp La, ferromagnetic fcc Co (lower in r²SCAN+rVV10 than its usual form) and fcc Rh.", "No lower state came from starting with parallel or opposed spins."]}, "run_times": {"relaxation_and_ground_state": ["The learned potential PET-OMat, first guess at the structure, which DFT may not use (9 atoms): 10 s on 4 vCPUs (AMD EPYC).", "r²SCAN+rVV10 single point, 2 runs (9 atoms): 13 s (192 k-points, light settings) and 49 s (4×4×4 k-mesh, spin-polarised) on 4 vCPUs (AMD EPYC).", "r²SCAN+rVV10 single point, 8 runs: from 11 s (9 atoms, 392 k-points) to 20 s (9 atoms, 192 k-points, spin-polarised, light settings) on 16 vCPUs (AMD EPYC), summing to 1.9 min.", "r²SCAN+rVV10 relaxation (9 atoms, 150 k-points, 4 steps): 11 s on 16 vCPUs (AMD EPYC).", "r²SCAN+rVV10 single point with band energies (9 atoms, 192 k-points, bands at 116 k-points): 17 s on 16 vCPUs (AMD EPYC).", "Together these used 43 vCPU-minutes."]}}